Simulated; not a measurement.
{"layers_of": "N", "formula": "N", "series": "Only the coverage changes.", "face": "NiAl(110)", "about": "Part of a network of reactions for the thermal atomic layer deposition of NiAl on itself. The slab was cut from the crystal at rev-vdW-DF2's lattice (a = 2.881 Å), and is 6.2 Å thick, with its lowest 50% of atoms held and Al and Ni outermost. In rev-vdW-DF2 it had the lowest surface energy of 8 endings of 5 low-index faces that aren't polar, each in its smallest cell, at chemical potentials midway between those of the film's equilibria with its two neighbouring solids. In rev-vdW-DF2's tests of this slab with Cl, CO and an adatom, a finer k-mesh than the energies' moved an energy of adsorption by up to 0.02 eV (1.2%), a wider cell (where the site was the same) by 0.01 eV (1.1%), and more held layers by 0.04 eV (2.9%), where the percentages are of those energies' mean size.", "method": "Plane-wave PAW DFT in our DFT code. rev-vdW-DF2 made the structures and vibrations, from starts that learned potentials proposed, and r²SCAN+rVV10, optB88-vdW and RPBE are single points on those structures. optB88-vdW is close kin to rev-vdW-DF2, so their agreement shows little. RPBE has no dispersion, so it binds large fragments too weakly, to the slab and to each other. A star marks what is adsorbed. Energies are electronic, with no zero-point energy unless they say so. PET-MAD ran with D3 dispersion. The slab is Al32Ni32, with its lowest 32 atoms held, in a cell of 0.94 nm² by 20 Å, with a dipole correction. Its k-mesh is 2×2 shifted for structures and 3×3 for energies, which are extrapolated from a Gaussian smearing of 0.2 eV. Each energy had a search for lower electronic states. rev-vdW-DF2's also tested for a magnet, and the other methods have spin only where it found one. Each layer is the lowest that was found with every copy whole and touching the slab, and with no atom of the slab over about 1.8 Å from its site. It has to repeat with the cell, so an order that doesn't fit is missed. Copies may not come within bonding distance, of about 1.25 single bonds, except by metal, Si or B atoms, or as bare P. Nothing here tests a layer against breaking up, or against a compound of the film.", "known_errors": ["Against 9 binding energies of H, O and small molecules on Ru, Rh and Ir, derived from measurements, the mean absolute error was 0.33 eV (29% of the mean size) in rev-vdW-DF2, 0.49 (43%) in r²SCAN+rVV10, 0.33 (29%) in optB88-vdW and 0.29 (25%) in RPBE. In rev-vdW-DF2, all of them were too strong. RPBE's error is mostly that of NH₃ and two alkanes, which it binds too weakly or not at all. In rev-vdW-DF2, 7 differences between them of over 0.2 eV (0.61 on average) were 25% off, and 100% had the right sign. So rev-vdW-DF2 missed our pass mark (0.2 eV and 25%, with differences under 50% off and 85% right in sign). Trends between faces are barely tested. No measured case had a halogen, a precursor or a large ligand, or was on Mo or a compound.", "Against the 7 densest layers seen in vacuum on Ru and Rh, the mean absolute error was 0.10 of a layer (17% of the mean size) in rev-vdW-DF2, 0.14 (23%) in r²SCAN+rVV10, 0.10 (17%) in optB88-vdW and 0.08 (14%) in RPBE. Ours end where one more molecule binds by under 30 kT, partly at assumed temperatures, and Cl's and Br's were 56% and 31% too dense in rev-vdW-DF2, though slow sticking may limit the measured ones. Against 2 measured falls of binding with coverage on Ru, the mean absolute error was 0.18 eV (41% of the mean size) in rev-vdW-DF2, 0.15 (34%) in r²SCAN+rVV10, 0.18 (40%) in optB88-vdW and 0.07 (16%) in RPBE. So rev-vdW-DF2 met our pass mark (20% in the layers, and 0.2 eV and 50% in the falls). No measured case was of a large ligand, or on Mo or a compound.", "For 42 random fragments and faces, a search twice as long from another seed differed by 0.010 eV a copy on average over 216 counts (4% of their mean change with coverage), and 0.24 at worst, where no atom of the slab had moved by over 0.8 Å. Where one had, it was 0.037 eV a copy on average over 69 counts (11% of their mean change with coverage), and 0.23 at worst.", "In 54 random cases with no spin in the narrower cells, VASP's r²SCAN+rVV10 gave the changes in a copy's mean energy with coverage within 0.011 eV of this program's on average (2.4% of their mean size), and 0.05 eV at worst."], "search": "At each count the learned potential PET-MAD began 64 to 144 relaxations, of ordered and random arrangements and of changes to the lowest. Another learned potential also ranked the lowest, with short anneals. DFT relaxed up to 7 of each count, and a lower one may exist.", "reaction": "½ N2(g) → N*", "how_to_read": "A further copy's energy is the mean for those added since the row before. Structures have z from the clean slab's highest atom. Only the last listed copy vibrates, with everything else still, and it needn't be a typical one.", "clean_face_in_rev-vdW-DF2": {"sides_Å": [[9.98, 0.0], [-3.33, 9.41]], "repeats_of_its_smallest_cell": 8, "work_function_eV": 4.89, "highest_atoms_Å": "Al 5.82 4.70 -2.10; Al 0.83 4.70 -2.10; Al 4.16 2.35 -2.10; Al 7.48 0.00 -2.10; Al 9.15 2.35 -2.10; Al 2.49 0.00 -2.10; Al 2.49 7.06 -2.10; Al 7.48 7.06 -2.10; Ni 4.99 7.06 -2.13; Ni 0.00 7.06 -2.13; Ni 3.33 4.70 -2.13; Ni 6.65 2.35 -2.13; Ni 8.32 4.70 -2.13; Ni 1.66 2.35 -2.13; Ni 4.99 0.00 -2.13; Ni 9.98 0.00 -2.13; Al 4.16 5.88 0.00; Al -0.83 5.88 0.00; Al 2.49 3.53 0.00; Al 5.82 1.18 0.00; Al 7.48 3.53 0.00; Al 0.83 1.18 0.00; Al 0.83 8.23 0.00; Al 5.82 8.23 0.00; Ni 6.65 5.88 -0.18; Ni 1.66 5.88 -0.18; Ni 4.99 3.53 -0.18; Ni 8.32 1.18 -0.18; Ni 0.00 3.53 -0.18; Ni 3.33 1.18 -0.18; Ni 3.33 8.23 -0.18; Ni -1.66 8.23 -0.18"}, "layers": [{"copies": 1, "per_nm²": 1.1, "each_further_copy_eV": {"rev-vdW-DF2": -0.42, "r²SCAN+rVV10": -0.56, "optB88-vdW": -0.45, "RPBE": 0.13, "range": "0.69 eV, 177% of their mean size (0.14 eV without RPBE)", "signs": "differ, but only by RPBE's"}, "in_rev-vdW-DF2": {"copies_by_their_bonds": {"N to 3 Al and 2 Ni": 1}, "bonds_to_the_slab_Å": {"N–Al": "1.95 to 2.28", "N–Ni": "1.88"}, "mean_bader_charge_e": -1.93, "work_function_eV": 4.8, "largest_move_of_a_slab_atom_Å": 0.41, "the_last_copy's_wavenumbers_cm-1": "251 498 602", "structure_Å": "N -0.83 2.35 0.29"}}, {"copies": 4, "per_nm²": 4.3, "each_further_copy_eV": {"rev-vdW-DF2": 0.02, "r²SCAN+rVV10": -0.07, "optB88-vdW": -0.06, "RPBE": 0.52, "range": "0.59 eV, 352% of their mean size (0.09 eV without RPBE)", "signs": "differ, but only by RPBE's"}, "mean_of_all_copies_eV": {"rev-vdW-DF2": -0.09, "r²SCAN+rVV10": -0.19, "optB88-vdW": -0.16, "RPBE": 0.42}, "in_rev-vdW-DF2": {"copies_by_their_bonds": {"N to 2 Al and 1 Ni": 2, "N to 2 Al and 2 Ni": 1, "N to 3 Al and 2 Ni": 1}, "bonds_to_the_slab_Å": {"N–Al": "1.81 to 2.27", "N–Ni": "1.83 to 1.91"}, "to_the_nearest_other_copy_Å": "3.15 to 4.30", "mean_bader_charge_e": -1.83, "work_function_eV": 4.99, "largest_move_of_a_slab_atom_Å": 0.63, "the_last_copy_is_bonded": "N to 3 Al and 2 Ni", "the_last_copy's_wavenumbers_cm-1": "236 576 663", "structure_Å": "N -1.17 4.25 0.90; N 0.79 6.75 1.02; N 4.13 9.44 0.61; N 5.77 4.78 0.26"}}, {"copies": 6, "per_nm²": 6.4, "mean_of_all_copies_eV": {"rev-vdW-DF2": -0.2, "r²SCAN+rVV10": -0.28, "optB88-vdW": -0.3, "RPBE": 0.32}, "in_rev-vdW-DF2": {"copies_by_their_bonds": {"N to 2 Al and 1 Ni": 4, "N to 2 Al and 2 Ni": 1, "N to 3 Al and 2 Ni": 1}, "bonds_to_the_slab_Å": {"N–Al": "1.81 to 2.08", "N–Ni": "1.82 to 1.93"}, "to_the_nearest_other_copy_Å": "3.12 to 3.15", "mean_bader_charge_e": -1.85, "work_function_eV": 4.87, "largest_move_of_a_slab_atom_Å": 1.21, "the_last_copy_is_bonded": "N to 3 Al and 2 Ni", "the_last_copy's_wavenumbers_cm-1": "295 615 616", "structure_Å": "N 4.52 7.50 0.97; N -1.09 4.42 0.96; N 2.59 5.05 1.00; N 7.22 1.79 0.99; N 5.68 4.53 1.26; N 7.48 7.06 0.08"}}, {"copies": 8, "per_nm²": 8.5, "mean_of_all_copies_eV": {"rev-vdW-DF2": -0.14, "r²SCAN+rVV10": -0.25, "optB88-vdW": -0.24, "RPBE": 0.39}, "in_rev-vdW-DF2": {"copies_by_their_bonds": {"N to 2 Al and 3 Ni": 3, "N to 2 Al and 1 Ni": 3, "N to 2 Al and 2 Ni": 2}, "bonds_to_the_slab_Å": {"N–Al": "1.79 to 1.85", "N–Ni": "1.84 to 2.16"}, "to_the_nearest_other_copy_Å": "2.78 to 3.18", "copies_under_a_slab_atom": 3, "mean_bader_charge_e": -1.84, "work_function_eV": 4.79, "largest_move_of_a_slab_atom_Å": 1.12, "the_last_copy_is_bonded": "N to 2 Al and 1 Ni", "the_last_copy's_wavenumbers_cm-1": "412 546 681", "structure_Å": "N -1.68 4.58 0.15; N 3.14 4.87 0.10; N 10.02 -0.04 0.11; N 4.21 7.57 1.21; N 5.74 4.66 1.23; N 7.25 1.72 1.08; N 2.78 -0.11 0.95; N 0.95 2.71 1.19"}}, {"copies": 10, "per_nm²": 10.7, "mean_of_all_copies_eV": {"rev-vdW-DF2": -0.17, "r²SCAN+rVV10": -0.29, "optB88-vdW": -0.27, "RPBE": 0.37}, "in_rev-vdW-DF2": {"copies_by_their_bonds": {"N to 2 Al and 3 Ni": 4, "N to 2 Al and 1 Ni": 4, "N to 2 Al and 2 Ni": 2}, "bonds_to_the_slab_Å": {"N–Al": "1.79 to 1.83", "N–Ni": "1.84 to 2.06"}, "to_the_nearest_other_copy_Å": "2.80 to 3.17", "copies_under_a_slab_atom": 4, "mean_bader_charge_e": -1.84, "work_function_eV": 4.84, "largest_move_of_a_slab_atom_Å": 1.14, "the_last_copy_is_bonded": "N to 2 Al and 3 Ni", "the_last_copy's_wavenumbers_cm-1": "388 532 787", "structure_Å": "N -1.64 4.67 0.07; N 5.82 4.71 1.28; N 2.49 0.00 1.28; N 0.73 6.56 1.17; N 4.26 7.56 1.16; N 7.38 1.85 1.17; N 0.93 2.85 1.16; N 1.69 9.37 0.07; N 3.30 4.74 0.07; N 9.95 0.04 0.07"}}, {"copies": 12, "per_nm²": 12.8, "mean_of_all_copies_eV": {"rev-vdW-DF2": -0.05, "r²SCAN+rVV10": -0.16, "optB88-vdW": -0.14, "RPBE": 0.51}, "in_rev-vdW-DF2": {"copies_by_their_bonds": {"N to 2 Al and 3 Ni": 4, "N to 2 Al and 2 Ni": 4, "N to 2 Al and 1 Ni": 4}, "bonds_to_the_slab_Å": {"N–Al": "1.78 to 1.82", "N–Ni": "1.84 to 2.21"}, "to_the_nearest_other_copy_Å": "2.78 to 3.14", "copies_under_a_slab_atom": 4, "mean_bader_charge_e": -1.81, "work_function_eV": 4.88, "largest_move_of_a_slab_atom_Å": 1.09, "the_last_copy_is_bonded": "N to 2 Al and 3 Ni", "the_last_copy's_wavenumbers_cm-1": "408 603 744", "structure_Å": "N -1.54 4.53 0.03; N 5.82 4.70 1.28; N 2.49 0.00 1.28; N 0.69 6.54 1.20; N 4.30 7.57 1.20; N 7.34 1.84 1.20; N 0.97 2.87 1.20; N 1.79 9.23 0.03; N 3.20 4.88 0.03; N 4.16 2.35 0.70; N 7.48 7.06 0.70; N 9.86 0.18 0.03"}}, {"copies": 13, "per_nm²": 13.8, "mean_of_all_copies_eV": {"rev-vdW-DF2": 0.02, "r²SCAN+rVV10": -0.11, "optB88-vdW": -0.06, "RPBE": 0.6}, "in_rev-vdW-DF2": {"copies_by_their_bonds": {"N to 2 Al and 2 Ni": 4, "N to 2 Al and 3 Ni": 3, "N to 2 Al and 4 Ni": 2, "N to 2 Al and 1 Ni": 2, "N to 4 Al and 2 Ni": 1, "N to 3 Al and 2 Ni": 1}, "bonds_to_the_slab_Å": {"N–Al": "1.77 to 2.10", "N–Ni": "1.87 to 2.21"}, "to_the_nearest_other_copy_Å": "2.57 to 3.21", "copies_under_a_slab_atom": 7, "work_function_eV": 4.87, "largest_move_of_a_slab_atom_Å": 1.57, "the_last_copy_is_bonded": "N to 2 Al and 2 Ni", "the_last_copy's_wavenumbers_cm-1": "426 512 872", "structure_Å": "N 1.53 9.43 0.06; N 2.42 5.41 -0.77; N 4.32 4.47 1.12; N 6.89 4.22 -0.77; N 1.68 2.47 0.13; N -0.63 9.69 1.47; N -0.31 5.33 -0.84; N 2.26 7.28 1.38; N 7.35 6.90 0.00; N 9.42 0.44 1.20; N 4.67 7.23 -0.03; N -1.08 4.08 1.44; N -0.30 7.11 1.29"}}, {"copies": 14, "per_nm²": 14.9, "mean_of_all_copies_eV": {"rev-vdW-DF2": 0.07, "r²SCAN+rVV10": -0.03, "optB88-vdW": -0.04, "RPBE": 0.64}, "in_rev-vdW-DF2": {"copies_by_their_bonds": {"N to 2 Al and 2 Ni": 6, "N to 2 Al and 3 Ni": 3, "N to 2 Al and 1 Ni": 3, "N to 3 Al and 2 Ni": 1, "N to 4 Al and 2 Ni": 1}, "bonds_to_the_slab_Å": {"N–Al": "1.76 to 2.10", "N–Ni": "1.77 to 2.28"}, "to_the_nearest_other_copy_Å": "2.65 to 2.93", "copies_under_a_slab_atom": 8, "mean_bader_charge_e": -1.8, "work_function_eV": 4.82, "largest_move_of_a_slab_atom_Å": 1.67, "the_last_copy_is_bonded": "N to 2 Al and 1 Ni", "the_last_copy's_wavenumbers_cm-1": "435 574 681", "structure_Å": "N 0.17 0.41 0.33; N 4.16 2.50 -0.04; N -1.45 4.30 1.54; N 7.09 2.42 -0.09; N 7.30 5.27 -0.81; N -0.07 6.84 -0.21; N -0.49 9.09 1.35; N 2.02 6.45 1.60; N 1.93 9.11 0.05; N 7.38 7.14 1.06; N 5.27 4.88 1.35; N 4.62 7.55 0.96; N 1.12 3.66 -0.59; N 1.48 2.67 1.94"}}], "denser_layers": "With 15 copies PET-MAD's relaxations left no such layer: two copies came within bonding distance (22 starts); one of the slab's atoms left its site (10 starts). DFT didn't try that count. So the last row is where the search ended, and a real layer may saturate before or after it.", "unevenness": "In rev-vdW-DF2 these counts lie above patches of a thinner and a denser layer: 4 (0.51 eV a cell), 8 (0.30 eV a cell). Either the copies gather into islands, or the denser layer rebuilds the face, or the cell or the search missed a lower arrangement.", "lower_structures": ["In rev-vdW-DF2, with 12 in the cell, a start in which one of the slab's atoms left its site ended 0.41 eV a cell lower, so that layer is at best metastable.", "In rev-vdW-DF2, with 13 in the cell, a start in which one of the slab's atoms left its site ended 1.05 eV a cell lower, so that layer is at best metastable.", "In rev-vdW-DF2, with 14 in the cell, a start in which one of the slab's atoms left its site ended 2.28 eV a cell lower, so that layer is at best metastable."], "whether_the_methods_agree_on_further_copies": {"margin_eV": 0.05, "on_each_member's_sign": {"agree": 0, "disagree": 2}, "on_each_pair's_order": {"agree": 1, "disagree": 0}}, "doubts": ["Some of these results are doubtful; see the notes after them."], "notes_on_the_results": {"doubts": ["With 6, 8, 10, 12, 13, 14 in the cell, atoms of the slab move by up to 1.7 Å, which the listed structures don't show. So those energies include a lifting of atoms or a rebuilding of the face, which wasn't searched for itself. They can lie several eV a cell above the lowest, so no further copy's energy is listed between such a row and the next."]}, "run_times": ["a search for a fragment's layers with the learned potential PET-MAD (80 atoms): 2,617 s on 16 vCPUs (AMD EPYC).", "anneals by molecular dynamics, and relaxations with a learned potential, and not DFT, 8 runs (65 to 78 atoms): 44 to 141 s each on one shared H100.", "relaxations with a learned potential, and not DFT, 8 runs (65 to 78 atoms): 1 to 2 s each on one shared H100.", "rev-vdW-DF2 relaxation of a slab in our DFT code, 34 runs (64 to 78 atoms): 20 to 130 s each on 16 vCPUs (AMD EPYC).", "rev-vdW-DF2 single point on a slab in our DFT code, with a search for lower electronic states, 10 runs (64 to 78 atoms): 11 to 188 s each on 16 vCPUs (AMD EPYC).", "r²SCAN+rVV10 single point on a slab in our DFT code, with a search for lower electronic states, 9 runs (64 to 78 atoms): 53 to 88 s each on 16 vCPUs (AMD EPYC).", "optB88-vdW single point on a slab in our DFT code, with a search for lower electronic states, 9 runs (64 to 78 atoms): 19 to 38 s each on 16 vCPUs (AMD EPYC).", "RPBE single point on a slab in our DFT code, with a search for lower electronic states, 9 runs (64 to 78 atoms): 16 to 32 s each on 16 vCPUs (AMD EPYC).", "rev-vdW-DF2 force constants of an adsorbate by finite differences in our DFT code, 8 runs (65 to 78 atoms): 42 to 50 s each on 16 vCPUs (AMD EPYC)."]}